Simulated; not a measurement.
{"formula": "CsMn4O8", "space_group": "C2/m", "property": "band gap", "method": {"name": "HSE06, without phonons or spin–orbit coupling", "program": "dft", "known_error": "In our tests on 44 magnetic insulators of 3d metals, HSE06 missed the measured gap, mostly an edge of absorption, by 0.7 eV on average, and was usually too wide."}, "notes": ["The least direct gap is taken within one spin.", "HSE06's band edges were sought on its k-mesh, at points where the ground state's bands lie at or near their edges, and where its own levels pointed to a narrower gap. So a place that symmetry doesn't fix is usually taken from those bands, and is only rough.", "HSE06 can hold up moments and open a false gap in a compound that is really a metal, as many with one d electron or a mixed valence are.", "Coordinates of k are in the reciprocal axes of the conventional cell.", "The remaining notes are on the crystal's structure and ground state.", "r²SCAN+U can choose the wrong magnetic order, or give one to a crystal that really has none."], "caution": "The crystal's structure or ground state is in some doubt; see the notes after the results.", "values": {"band_gap_eV": 1.76, "gap_type": "between opposite spins", "valence_top_at": "near k = (0, 0.48, 0.49)", "conduction_bottom_at": "zone-boundary point k = (1, 0, 0)", "least_direct_gap_eV": 2.47, "least_direct_gap_at": "zone-boundary point k = (0, 0, 0.5)", "sizes_of_the_largest_moments_within_atomic_spheres_μB": {"Mn": 3.31}}, "structure": {"cell": {"a": 10.14, "b": 5.711, "c": 7.946, "beta": 113.66}, "sites": [["Cs", "2a", 0, 0, 0], ["Mn", "2c", 0, 0, 0.5], ["Mn", "2d", 0, 0.5, 0.5], ["Mn", "4f", 0.25, 0.25, 0.5], ["O", "4i", 0.2074, 0, 0.6344], ["O", "4i", 0.2725, 0, 0.36], ["O", "8j", 0.0441, 0.2463, 0.3692]], "relaxed_in": "r²SCAN+U (U = 1.7 eV on Mn)", "starting_structure": "a calculated one, made by putting other elements into a structure from the Materials Project or the Crystallography Open Database and relaxing it with the learned potential PET-OMat"}, "ground_state": {"method": "r²SCAN+U", "program": "dft", "energy_above_hull_meV_per_atom": 15, "band_gap_eV": 0.59, "magnetic_order": "ferrimagnetic", "kind_of_order_is_decided_in_this_method": false}, "notes_on_the_results": {"notes": ["The valence top is in the minority spin, and the conduction bottom in the other.", "The remaining notes are on the crystal's structure and ground state.", "The magnetic order is undecided, since the lowest states are too close to rank with confidence."]}, "run_times": {"this_property": ["HSE06 single point with band energies (13 atoms, 30 k-points, bands at 7 k-points, spin-polarised): 34 s on 16 vCPUs (AMD EPYC)."]}}